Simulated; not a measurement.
{"formula": "Rb2Ba3US6", "space_group": "C2/m", "property": "band gap", "method": {"name": "HSE06, without phonons or spin–orbit coupling", "program": "dft", "known_error": "We have no test on such magnets, and in our tests on four magnetic dioxides of actinides HSE06 missed the measured gap by 0.3 eV on average."}, "notes": ["Whether the gap is direct is judged in the zone of the magnetic cell, which is twice as large as the crystal's primitive cell and folds its bands.", "Spin–orbit coupling, which is left out, splits a partly filled f shell, and may change this gap markedly.", "The remaining notes are on the crystal's structure and ground state.", "A partly filled 5f shell has several states in r²SCAN, and a calculation can end in one that is up to 0.1 eV per atom above the lowest, with another gap and another ranking of the magnetic orders.", "The ground state's moments on uranium are the spins alone, without the orbital moments that spin–orbit coupling brings. The real moments on uranium, and their order, may be quite different, or they may vanish.", "r²SCAN puts the filled 5f levels of uranium too high and the empty ones too low, so the real gap may be much wider than r²SCAN's.", "r²SCAN+rVV10 can choose the wrong magnetic order, or give one to a crystal that really has none."], "caution": "The crystal's structure or ground state is in some doubt; see the notes after the results.", "structure": {"cell": {"a": 7.896, "b": 13.532, "c": 7.455, "beta": 110.89}, "sites": [["Rb", "4g", 0, 0.165, 0], ["Ba", "2c", 0, 0, 0.5], ["Ba", "4h", 0, 0.3266, 0.5], ["U", "2b", 0, 0.5, 0], ["S", "4i", 0.2998, 0, 0.2337], ["S", "8j", 0.2234, 0.3548, 0.2395]], "relaxed_in": "r²SCAN+rVV10", "starting_structure": "a calculated one from the Alexandria database"}, "values": {"band_gap_eV": 2.82, "gap_type": "indirect", "least_direct_gap_eV": 2.86, "band_gap_with_spin_orbit_eV": null}, "ground_state": {"method": "r²SCAN+rVV10", "program": "dft", "energy_above_hull_meV_per_atom": 53, "band_gap_eV": 0.91, "band_gap_with_spin_orbit_eV": 0.83, "magnetic_order": "antiferromagnetic", "kind_of_order_is_decided_in_this_method": false}, "notes_on_the_results": {"notes": ["HSE06 with spin–orbit coupling isn't set up here for magnets. The change that the coupling makes in r²SCAN+rVV10 would leave a gap of 2.74 eV, but what it does to this partly filled shell there needn't hold in HSE06.", "The remaining notes are on the crystal's structure and ground state.", "The magnetic order is undecided, since the orders that were compared may have ended in different structures or states.", "In its magnetic order, a distortion shifts atoms by up to 0.01 Å, which is averaged out in the structure that is given."]}, "run_times": {"this_property": ["HSE06 single point with band energies, with its SCF unconverged, 2 runs (24 atoms, 12 k-points, bands at 6 k-points, spin-polarised): 2.7 to 18 min each on 32 vCPUs (Intel Xeon).", "PBEsol+U single point, 2 runs (24 atoms, 4 k-points, spin-polarised): 16 s to 4.7 min each on 4 vCPUs (Intel Xeon).", "PBEsol+U search for the lowest filling of the orbitals (24 atoms, 4 k-points, spin-polarised, light settings): 7.0 min on 4 vCPUs (Intel Xeon).", "HSE06 single point with band energies (24 atoms, 12 k-points, bands at 6 k-points, spin-polarised): 32 min on 32 vCPUs (Intel Xeon).", "Together these used 29 vCPU-hours."]}}